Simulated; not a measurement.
{"formula": "CrN2", "space_group": "P-6m2", "property": "elastic stiffness", "method": {"name": "r²SCAN, from the stresses under strains of about 1% with the atoms relaxed, at 0 K", "program": "dft", "known_error": "In our tests of r²SCAN on semiconductors and insulators without moments, the bulk modulus was typically 6% from the measured one (167 crystals), and the shear modulus 4%, mostly too high (57)."}, "notes": ["The constants are the independent ones, in Voigt's notation, with x along a and y in the plane of a and b.", "The first three moduli are a polycrystal's, as Hill's means of Reuss's and Voigt's bounds, and they give the sound speeds and the Debye temperature. The hydrostatic bulk modulus is a single crystal's, in the limit of zero pressure. The minimum conductivity is Cahill's estimate of what vibrations alone would carry in the same solid fully disordered, at high temperature, and isn't the crystal's.", "An elastically stable crystal can still have unstable vibrations."], "caution": "The crystal's structure or ground state is in some doubt; see the notes after the results.", "structure": {"cell": {"a": 2.707, "c": 3.678}, "sites": [["Cr", "1a", 0, 0, 0], ["N", "2h", "1/3", "2/3", 0.3169]], "relaxed_in": "r²SCAN", "starting_structure": "a calculated one from the Alexandria database"}, "values": {"bulk_modulus_GPa": 347, "shear_modulus_GPa": 253, "young_modulus_GPa": 610, "poisson_ratio": 0.21, "elastically_stable": true, "elastic_constants_GPa": {"C11": 556, "C12": 169, "C13": 149, "C33": 1240, "C44": 253}, "density_g_per_cm3": 5.69, "hydrostatic_bulk_modulus_GPa": 328, "bulk_modulus_bounds_GPa": [328, 365], "shear_modulus_bounds_GPa": [240, 266], "universal_anisotropy_index": 0.64, "bulk_over_shear_modulus": 1.37, "young_moduli_along_x_y_z_GPa": [496, 496, 1179], "linear_compressibilities_along_x_y_z_per_TPa": [1.28, 1.28, 0.5], "longitudinal_sound_speed_km_per_s": 11.0, "transverse_sound_speed_km_per_s": 6.67, "mean_sound_speed_km_per_s": 7.36, "debye_temperature_K": 1107, "minimum_lattice_thermal_conductivity_W_per_m_K": 3.4}, "measured": ["Measured on CrN2 (P63/mmc): bulk modulus 286 GPa (in situ high-pressure X-ray diffraction)."], "ground_state": {"method": "r²SCAN", "program": "dft", "energy_above_hull_meV_per_atom": 254, "magnetic_order": "none"}, "notes_on_the_results": {"notes": ["The remaining notes are on the crystal's structure and ground state.", "Another structure of this formula, one built by analogy in space group P6_3/mmc, lies 18 meV per atom below the crystal.", "At its size, the gap in r²SCAN is typically 20 to 40% too narrow, by our tests, and can be under half the real one."]}, "run_times": {"this_property": ["r²SCAN relaxation in a fixed cell for the elastic constants, 2 runs (3 atoms, 2,475 k-points, 3 steps): 10 to 12 s each on 4 vCPUs (AMD EPYC).", "r²SCAN relaxation in a fixed cell for the elastic constants, 2 runs (3 atoms, 2,475 k-points, 4 steps): 9 to 11 s each on 16 vCPUs (AMD EPYC).", "Together these used 6.8 vCPU-minutes."]}}